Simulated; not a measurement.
{"formula": "Sn3GeSe4", "space_group": "Pm", "property": "point defect", "of": {"defect": "interstitial H"}, "method": {"name": "HSE06 supercell at one k-point, with the atoms held where r²SCAN+rVV10 left them after a search in PBEsol, and corrected for its size", "program": "VASP 6.6.1, with our DFT code for the band gap and the permittivities, and pydefect 0.10.1 for the correction", "known_error": "Hydrogen's levels were 0.09 eV from measured ones on average in eight semiconductors."}, "notes": ["Charges from +3 to −1 were calculated, in a supercell of 48 atoms whose images lie 10.0 Å apart. There, at one mean-value k-point, away from Γ, VASP relaxed 18 defect structures with PBEsol, and then, with r²SCAN+rVV10, the best at each charge that the defect held. A relaxation stops, often at its first step in the second functional, once it is predicted to gain under 4 meV more in the first or 8 meV in the second, and that gain is counted. One that runs out of steps may have up to 50 meV left. The size correction (after Kumagai and Oba) uses a static permittivity of 24 to 34 by axis.", "Only its likeliest places were calculated, so a lower one may have been missed. Only the nearest neighbours are listed, so longer bonds may be left out."], "caution": "Some of these results are doubtful; see the notes after them.", "structure": {"cell": {"a": 4.579, "b": 4.039, "c": 11.367, "beta": 90.19}, "sites": [["Sn", "1a", 0, 0, 0], ["Sn", "1a", 0.2706, 0, 0.4906], ["Sn", "1b", 0.4959, 0.5, 0.7297], ["Ge", "1b", 0.7556, 0.5, 0.2351], ["Se", "1a", 0.3972, 0, 0.2528], ["Se", "1a", 0.8991, 0, 0.7574], ["Se", "1b", 0.4025, 0.5, 0.9668], ["Se", "1b", 0.8691, 0.5, 0.4547]], "relaxed_in": "r²SCAN+rVV10", "starting_structure": "a calculated one from the Open Quantum Materials Database"}, "values": {"host_band_gap_eV": 0.95}, "ground_state": {"method": "r²SCAN+rVV10", "program": "our DFT code", "energy_above_hull_meV_per_atom": 14, "magnetic_order": "none"}, "notes_on_the_results": {"notes": ["VASP then ran HSE06 on three of the defect's structures and on the perfect cell, with the atoms held. Those are the states that were stable in r²SCAN or might become so, and the hybrid hasn't tested any other charge. The valence-band top is the perfect cell's highest level, moved by r²SCAN's step from its k-point to the true top, and the gap of 0.9 eV is HSE06's by our DFT code. These values leave out spin–orbit coupling, which narrows the ground state's gap by 0.03 eV.", "As the Fermi level rises through the gap, the defect's charge seems to go from +1 to −1. (+1/−1) isn't settled: at a charge of 0, not every starting structure settled in the search for a distortion that traps its electron. Whatever that state's energy, the charges +1 and −1 cross 0.78 eV above the valence-band top and 0.17 eV below the conduction-band bottom, so the donor level is at least that deep. The charge of −1 may not be stable at all, since the state at a charge of 0 may lie lower.", "Counting from the valence-band top, the study from r²SCAN+rVV10's energies, in the same gap, has (+1/−1) unsettled at 0.68 eV.", "At a charge of +1, it has 1 Ge at 1.55 Å. At a charge of −1, it has 1 Ge at 1.65 Å.", "Not every starting structure settled in the search for a distortion that traps an electron at a charge of +1, so a lower state at a charge of 0 may have been missed. In r²SCAN+rVV10 the lowest state at a charge of −1 came from the proton's own structure, and lies 0.37 eV below the best from the other starting structures. From +1 to that state the H stays bonded to Ge, and one Ge–Se bond lengthens from 2.40 to 3.11 Å.", "The remaining notes are on the crystal's structure and ground state.", "At its size, the gap in r²SCAN+rVV10 is typically 20 to 40% too narrow, by our tests, and can be under half the real one."]}, "run_times": {"this_property": ["Our DFT code, r²SCAN single point, 2 runs (8 atoms): 15 s (50 k-points) and 37 s (192 k-points) on 4 vCPUs (AMD EPYC).", "Our DFT code, r²SCAN single point with band energies (8 atoms, 100 k-points, bands at 178 k-points): 15 s on 16 vCPUs (AMD EPYC).", "Our DFT code, r²SCAN single point with band energies, 2 runs (8 atoms, 100 k-points): 30 s (bands at 56 k-points) and 32 s (bands at 68 k-points) on 4 vCPUs (AMD EPYC).", "Our DFT code, HSE06 single point with band energies (8 atoms, 72 k-points, bands at 6 k-points): 3.5 min on 16 vCPUs (AMD EPYC).", "Our DFT code, r²SCAN single point with band energies (8 atoms, 96 k-points, bands at 4 k-points): 16 s on 4 vCPUs (AMD EPYC).", "Our DFT code, r²SCAN DFPT Γ-point phonons, permittivity and Born charges with their ground state (8 atoms, 100 k-points, 840-point k-mesh for the density and further k-points of its own for the field's response): 3.2 min on 16 vCPUs (AMD EPYC).", "pydefect, finite-size charge corrections, 25 runs: 2 to 4 s each on 4 vCPUs (AMD EPYC), summing to 60 s.", "Its runs, timed or not, include those on the perfect crystal, and the semilocal search for the defect's structures."]}}